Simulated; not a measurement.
{"formula": "Nb2RhAu2", "space_group": "Immm", "property": "electric field gradients and quadrupole couplings", "method": {"name": "r²SCAN", "program": "dft", "known_error": "These runs use's own PAW data, which differ from the ground state's."}, "notes": ["The gradients are for atoms at rest. Vzz is the tensor's principal value of largest size. A coupling is the size of eQVzz/h, for the isotope's tabulated quadrupole moment Q (Stone, IAEA, INDC(NDS)-0833, 2021).", "Spin–orbit coupling is left out, which can move the gradients at and beside Au. In our tests it moved some heavy elements' by next to nothing, and Bi's in Bi₂Se₃ by over half."], "caution": "Some of these results are doubtful; see the notes after them.", "structure": {"cell": {"a": 2.864, "b": 4.034, "c": 14.374}, "sites": [["Nb", "4i", 0, 0, 0.4058], ["Rh", "2a", 0, 0, 0], ["Au", "4i", 0, 0, 0.1975]], "relaxed_in": "r²SCAN", "starting_structure": "a calculated one from the Alexandria database"}, "values": {"sites": {"Nb": {"Vzz_1e21_V_per_m2": 1.39, "asymmetry": 0.25, "isotope": "93Nb", "quadrupole_coupling_size_MHz": 10.8, "highest_NQR_line_MHz": 1.79}, "Rh": {"Vzz_1e21_V_per_m2": -3.18, "asymmetry": 0.86}, "Au": {"Vzz_1e21_V_per_m2": -7.68, "asymmetry": 0.51, "Vzz_axis": "along c (along its bonds to Nb and Rh)", "isotope": "197Au", "quadrupole_coupling_size_MHz": 102, "highest_NQR_line_MHz": 52.9}}}, "ground_state": {"method": "r²SCAN", "program": "dft", "energy_above_hull_meV_per_atom": 24, "magnetic_order": "none"}, "notes_on_the_results": {"notes": ["By Löwdin's projections in the DFT code, Au's d orbitals hold 9.59 electrons, and dxy + dx²−y² − (dxz + dyz)/2 − dz² is +0.04, with z along the axis of Vzz. These counts move charge from anions to cations, so they compare only between sites with like neighbours, and to about 0.03 electron. A positive imbalance makes Vzz more positive, but uneven p orbitals, which aren't counted, often outweigh it.", "The gradient at Au is less sure than the known error says. Those of linear gold(I) were 11 to 38% too small, and those of square-planar gold(III) up to 1.9 mm/s off, most of all where the measured one is near zero.", "At Nb and Rh, a coarser mesh of k-points may change the gradient by up to a quarter, or by 0.04 × 10²¹ V/m² where it is small.", "Where the asymmetry is near 1, Vzz's sign and axis say little.", "The remaining notes are on the crystal's structure and ground state.", "The crystal's relaxation began in space group C2/m with 5 atoms in the primitive cell, and ended within 0.03 Å of the higher symmetry of space group Immm."]}, "run_times": {"this_property": ["r²SCAN single point with electric field gradients (5 atoms, 4,480 k-points): 1.8 min on 4 vCPUs (Intel Xeon).", "r²SCAN single point with electric field gradients on a coarser k-mesh as a check (5 atoms, 2,688 k-points): 2.5 min on 4 vCPUs (Intel Xeon).", "r²SCAN single point (5 atoms, 1,188 k-points): 31 s on 4 vCPUs (AMD EPYC).", "Together these used 20 vCPU-minutes."]}}